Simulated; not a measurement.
{"formula": "TaW7", "space_group": "R-3m", "property": "Bader charges", "method": {"name": "r²SCAN, with Bader's analysis of the density", "program": "our DFT code", "known_error": "In our tests on over 100 crystals, our DFT code's and VASP's mean charges of an element differed by 0.01 e in the median, and by about 0.3 e at most, in perchlorates, where our DFT code's match a calculation with all the electrons."}, "notes": ["Sites are numbered by element in the order of the structure's list, and are given only where an element's atoms differ by 0.05 e or more.", "A Bader charge is not an oxidation state: in a salt it's usually smaller, and in an alloy it also counts how the atoms share the space.", "Our own script averages the atoms' charges, and gives any maximum of the density on a bond between two like atoms of a non-metal or metalloid to those atoms.", "Electrons between the atoms, as in an electride, count as an atom's unless the density has a maximum there.", "The values leave out spin–orbit coupling."], "structure": {"cell": {"a": 8.995, "c": 11.027}, "sites": [["Ta", "6c", 0, 0, 0.1264], ["W", "6c", 0, 0, 0.3764], ["W", "18h", 0.1659, 0.8341, 0.4579], ["W", "18h", 0.166, 0.834, 0.708]], "relaxed_in": "r²SCAN", "starting_structure": "a calculated one from the Alexandria database"}, "values": {"mean_charges_e": {"Ta": 0.75, "W": -0.11}, "charges_of_unlike_sites_e": {"W1": -0.04, "W2": -0.09, "W3": -0.14}, "mean_basin_volumes_Å3": {"Ta": 14.1, "W": 16.4}}, "ground_state": {"method": "r²SCAN", "program": "our DFT code", "energy_above_hull_meV_per_atom": 5, "magnetic_order": "none"}, "run_times": {"this_property": ["Our DFT code, r²SCAN single point with Bader charges (16 atoms, 500 k-points): 28 s on 16 vCPUs (AMD EPYC)."]}}